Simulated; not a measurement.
{"title": "Rh dissolved in HfN", "series": ["Guests in HfN, between the sites", "Guests in HfN, on the Hf site", "Guests in HfN, on the N site", "Rh in conducting nitrides, between the sites", "Rh in conducting nitrides, on a metal's site", "Rh in conducting nitrides, on a non-metal's site"], "method": "Plane-wave PAW DFT in our DFT code, in a neutral periodic cell of the ideal crystal, of fixed size, at 0 K, with no zero-point energy or spin–orbit coupling. The learned potential PET-OMat-S 1.0 proposed starting structures, and gives none of the values. r²SCAN relaxed them with quicker settings: a 2×2×2 k-mesh, a smearing of 0.2 eV, coarser grids, larger cores for a host's late metals, and plane waves that fade out around 390 eV. r²SCAN's energies are single points at those structures, on a 6×6×6 mesh (interpolated from a coarser one) with that cutoff at 510 eV and a search for lower electronic and magnetic states, and are extrapolated from a smearing of 0.1 eV to none. PBEsol, RPBE and optB86b-vdW gave single points on the coarse mesh, with spin only where r²SCAN has moments and with those structures stretched to each one's own lattice, and take r²SCAN's correction for the mesh.", "definitions": "A solution energy is that of putting one guest atom in the crystal, and is positive where that costs energy. The guest comes from face-centred cubic Rh. A removed host atom goes to a reservoir at either of two limits. Each is where the host meets that pure element (hexagonal close-packed Hf; N₂ gas) or, if that comes first, where the other element's vacancies cost nothing. Each method has its own limits, which are named as in r²SCAN. These are outer bounds, which ignore antisites, the host's other compounds and any that the guest would form. A relaxation volume is by how much the defect would swell a free crystal, from the cell's pressure. The strain energy is roughly what that swelling would take off the solution energy, and hasn't been taken off. A route's highest saddle includes the making of any vacancy, and so is its activation energy in equilibrium, along its easiest direction. Routes and sites that aren't listed aren't compared, and may be lower.", "known_errors": "These solution energies haven't been checked against measurements. Interstitials' barriers in compounds haven't been checked against measurements. In compounds, activation energies were on average 51% off the measured ones, and 9 of 10 were too high. That misses our mark for the values. In tests, a final mesh 1.6 times as dense moved 9 solution energies by 0.03 eV on average (0.9% of their size, and 0.06 eV at most). Cells of twice the size moved 15 solution energies by 0.05 eV on average (1.4% of their size, and 0.19 eV at most). VASP in our DFT code's place moved 9 solution energies by 0.01 eV on average (0.3% of their size, and 0.03 eV at most).", "host": {"name": "HfN", "structure": "rock salt", "space_group": "Fm-3m (225)", "r²SCAN lattice constants, Å": [4.526, 4.526, 4.526], "r²SCAN bulk modulus, GPa": 282, "supercell": "128 sites, at least 12.8 Å from their images", "formation energy, eV per atom": {"r²SCAN": -1.88, "PBEsol": -1.88, "RPBE": -1.46, "optB86b-vdW": -1.88}, "r²SCAN mean Bader charges, e": {"Hf": 2.02, "N": -2.02}, "r²SCAN chemical potentials, in eV from the pure elements'": {"Hf-rich (where N vacancies cost nothing)": {"Hf": -0.43, "N": -3.33}, "N-rich (where Hf vacancies cost nothing)": {"Hf": -1.31, "N": -2.44}}}, "sites": {"on the Hf site": {"solution energy, eV": {"against pure Hf": {"r²SCAN": 3.44, "PBEsol": 4.18, "RPBE": 3.29, "optB86b-vdW": 3.9}, "Hf-rich (where N vacancies cost nothing)": {"r²SCAN": 3.01, "PBEsol": 3.83, "RPBE": 2.92, "optB86b-vdW": 3.59}, "N-rich (where Hf vacancies cost nothing)": {"r²SCAN": 2.13, "PBEsol": 1.94, "RPBE": 2.15, "optB86b-vdW": 1.93}}, "agreement": "r²SCAN, PBEsol, RPBE and optB86b-vdW put its value against pure Hf from 3.29 to 4.18 eV, a spread of 26% of r²SCAN's value.", "in r²SCAN": {"guest's nearest atoms' distances, Å": {"N": [2.06, 2.07, 2.53, 2.53], "Hf": [2.54]}, "guest's Bader charge, e": -0.14, "guest's Bader volume, Å³": 15.6, "guest's moment, μB": 0.0, "relaxation volume, Å³": 4.1, "those distances in the perfect crystal, Å": {"N": [2.26, 2.26, 2.26, 2.26, 2.26, 2.26]}, "guest's distance from the site, Å": 0.72, "largest move of a host atom, Å": 0.24, "strain energy of the fixed cell, eV": 0.01, "atoms around the guest (x y z from it, Å)": "N -0.58 -1.98 0.00; N 1.98 0.59 0.01; N -0.55 0.56 -2.41; N -0.54 0.56 2.41; Hf 1.80 -1.79 0.00; Hf -0.49 -1.69 -2.21; Hf -0.49 -1.70 2.22; Hf 1.71 0.50 -2.21; Hf 1.71 0.51 2.22; N -2.89 0.54 0.00; N -0.53 2.90 0.00; Hf -2.74 -1.69 0.00; Hf 1.70 2.76 0.00; N 1.78 -1.76 -2.27; N 1.78 -1.76 2.27"}}, "on the N site": {"solution energy, eV": {"against pure N": {"r²SCAN": 6.13, "PBEsol": 6.35, "RPBE": 5.28, "optB86b-vdW": 6.19}, "Hf-rich (where N vacancies cost nothing)": {"r²SCAN": 2.81, "PBEsol": 2.94, "RPBE": 2.74, "optB86b-vdW": 2.75}, "N-rich (where Hf vacancies cost nothing)": {"r²SCAN": 3.69, "PBEsol": 4.84, "RPBE": 3.51, "optB86b-vdW": 4.41}}, "agreement": "r²SCAN, PBEsol, RPBE and optB86b-vdW put its value against pure N from 5.28 to 6.35 eV, a spread of 17% of r²SCAN's value.", "in r²SCAN": {"guest's nearest atoms' distances, Å": {"Hf": [2.44, 2.44, 2.44, 2.44, 2.44, 2.44]}, "guest's Bader charge, e": -1.94, "guest's Bader volume, Å³": 19.5, "guest's moment, μB": 0.0, "relaxation volume, Å³": 15.3, "those distances in the perfect crystal, Å": {"Hf": [2.26, 2.26, 2.26, 2.26, 2.26, 2.26]}, "guest's distance from the site, Å": 0.0, "largest move of a host atom, Å": 0.18, "strain energy of the fixed cell, eV": 0.14, "atoms around the guest (x y z from it, Å)": "Hf 0.00 -0.01 -2.44; Hf 0.00 2.44 0.00; Hf -2.44 0.00 0.00; Hf 2.44 0.00 0.00; Hf 0.00 0.00 2.44; Hf 0.00 -2.44 0.00; N -2.30 0.00 -2.29; N 0.00 2.30 2.30; N 2.30 2.30 0.00; N 0.00 -2.30 -2.29; N -2.30 2.30 0.00; N -2.30 -2.30 0.00; N 0.00 2.30 -2.30; N 2.30 0.00 2.30; N 2.30 0.00 -2.30; N -2.30 0.00 2.30; N 2.30 -2.30 0.00; N 0.00 -2.30 2.30"}}, "added, as an interstitial": {"solution energy, eV": {"r²SCAN": 8.14, "PBEsol": 8.57, "RPBE": 7.73, "optB86b-vdW": 8.29}, "agreement": "r²SCAN, PBEsol, RPBE and optB86b-vdW put it from 7.73 to 8.57 eV, a spread of 10% of r²SCAN's value.", "in r²SCAN": {"form": "The guest is on a site of N, 0.14 Å from its centre. An atom of N lies off the sites, 1.96 Å from the guest.", "guest's nearest atoms' distances, Å": {"N": [1.96], "Hf": [2.38, 2.38, 2.38, 2.54, 2.54, 2.54]}, "guest's Bader charge, e": -1.46, "guest's Bader volume, Å³": 17.9, "guest's moment, μB": 0.0, "relaxation volume, Å³": 25.9, "atoms around the guest (x y z from it, Å)": "N 1.13 -1.13 1.13; Hf 0.08 -0.08 -2.38; Hf -2.38 -0.08 0.08; Hf 0.08 2.38 0.08; Hf 2.54 -0.07 0.08; Hf 0.08 -0.07 2.54; Hf 0.07 -2.54 0.07; N 0.09 2.25 -2.25; N -2.25 2.25 0.09; N -2.25 -0.09 -2.25; N 0.08 -2.38 -2.20; N -2.20 -2.38 0.09; N 2.38 2.20 0.08; N 0.08 2.20 2.38; N 2.38 -0.08 -2.20; N -2.20 -0.08 2.38", "strain energy of the fixed cell, eV": 0.4}}}, "compared": {"Hf-rich (where N vacancies cost nothing)": {"lowest of these sites": {"r²SCAN": "N site", "PBEsol": "N site", "RPBE": "N site", "optB86b-vdW": "N site"}, "each route's highest saddle over the guest on its lowest site, or in a pair with a vacancy where that lies lower, eV": {"as an interstitial": {"r²SCAN": 6.28, "PBEsol": 6.41, "RPBE": 5.95, "optB86b-vdW": 6.4}, "by Hf vacancies": {"r²SCAN": 3.99, "PBEsol": 5.71, "RPBE": 3.58, "optB86b-vdW": 5.35}, "by N vacancies": {"r²SCAN": 3.26, "PBEsol": 3.35, "RPBE": 2.98, "optB86b-vdW": 3.32}}, "such a pair's depth under the lowest site, with its vacancy paid for and with no clusters, eV": {"on N sites": {"r²SCAN": 0.01, "PBEsol": 0.05, "RPBE": 0.02, "optB86b-vdW": 0.03}}, "lowest of these routes": {"r²SCAN": "by N vacancies", "PBEsol": "by N vacancies", "RPBE": "by N vacancies", "optB86b-vdW": "by N vacancies"}}, "N-rich (where Hf vacancies cost nothing)": {"lowest of these sites": {"r²SCAN": "Hf site", "PBEsol": "Hf site", "RPBE": "Hf site", "optB86b-vdW": "Hf site"}, "each route's highest saddle over the guest on its lowest site, eV": {"as an interstitial": {"r²SCAN": 6.95, "PBEsol": 7.37, "RPBE": 6.51, "optB86b-vdW": 7.19}, "by Hf vacancies": {"r²SCAN": 2.88, "PBEsol": 2.87, "RPBE": 2.61, "optB86b-vdW": 2.83}, "by N vacancies": {"r²SCAN": 5.7, "PBEsol": 8.1, "RPBE": 5.08, "optB86b-vdW": 7.43}}, "lowest of these routes": {"r²SCAN": "by Hf vacancies", "PBEsol": "by Hf vacancies", "RPBE": "by Hf vacancies", "optB86b-vdW": "by Hf vacancies"}}}, "run_times": ["r²SCAN relaxation of the perfect supercell, in our DFT code (128 atoms): 129 s on 16 vCPUs (AMD EPYC).", "r²SCAN single points at the full cutoff, on the fine mesh with a search for lower electronic states, and on the coarse mesh, in our DFT code, 6 runs (128 to 129 atoms): 49 to 65 s each on one H100.", "single points in PBEsol, RPBE, optB86b-vdW, in our DFT code (128 atoms): 206 s on 8 vCPUs (AMD EPYC).", "relaxations of a reference crystal or molecule in each functional, in our DFT code, 8 runs (1 to 2 atoms): 7 to 22 s each on 8 vCPUs (AMD EPYC).", "a search for single sites' forms with the learned potential PET-OMat-S 1.0, which only proposes structures, 2 runs (128 atoms): 66 to 164 s each on 4 vCPUs (AMD EPYC).", "r²SCAN relaxations of one site, in our DFT code, 2 runs (128 atoms): 371 to 2,456 s each on 8 vCPUs (AMD EPYC 9755).", "single points in PBEsol, RPBE, optB86b-vdW, in our DFT code, 3 runs (128 to 129 atoms): 13 to 24 s each on one H100.", "a search for forms and paths with the learned potential PET-OMat-S 1.0, which only proposes structures (129 atoms): 1,257 s on 8 vCPUs (AMD EPYC).", "a stretch of the search for the lowest path, which is many r²SCAN relaxations and elastic bands, in our DFT code (129 atoms): 293 s on one H100."]}